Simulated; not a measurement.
{"title": "A matched pair for the selective deposition of HfO₂: HfCl₄, with SiMe₃(NMe₂) as the inhibitor, on Cu(111) and on InGaZnO₄", "precursor": "HfCl₄ [hafnium tetrachloride]", "inhibitor": "SiMe₃(NMe₂) [(dimethylamino)trimethylsilane]", "series": ["Selective deposition: HfCl₄ [hafnium tetrachloride], after SiMe₃(NMe₂) [(dimethylamino)trimethylsilane], on two surfaces. The first is bare Cu(111), and the second is each member in turn"], "method": "Plane-wave PAW DFT, on periodic slabs. Learned potentials quenched any glass and proposed the poses and paths, and r²SCAN+rVV10 refined the lowest, so it gives the structures, bond lengths and charges. The other functionals' energies are single points on those structures, with hybrids only where the slab has a gap. A lower pose or path may exist, and only a few sorts of first reaction were searched. On a layer those were up to three sorts at what is left of the surface, and one attack on the inhibitor.", "known_errors": "Such calculations failed our test of whether they predict a measured selectivity. A kinetic rule, which we fixed beforehand, turned their energies into a call of growth on one surface, on the other, or with no selectivity. It was right for 22 of 50 published cases (44%), where always saying “no selectivity” is right for 25. Of the 25 selective cases it got 6 and had 3 backwards, and it called 9 of the other 25 selective. Where all the functionals agreed it was right for 19 of 38. On 24 further cases it got 11, as does that same guess. This tests the slabs, the energies and that rule together, and says nothing of any one energy's accuracy. The simpler comparisons of rates that are given here weren't tested themselves, and neither they nor the methods' agreement should be read as a forecast of whether or where a film grows. Each surface is one small, ideal patch, which is taken to stay as it is. A rate is that of the most reactive site that was found, however scarce, so a face with few such sites can seem as reactive as one with many. Steps, grain boundaries, dirt, later reactions, the precursor's decomposition in the gas and the growth of nuclei are left out, so a ratio of first steps' rates isn't a film's selectivity. This method's transition states missed our check against measurements: r²SCAN+rVV10 put 18 of 19, mostly of small molecules on silicon and metals, lower against the gas than experiments do, and was off by 0.38 eV on average (76% of their mean size, or 3.7 decades in a rate at 250 °C), and rev-vdW-DF2 by 0.30 eV (59%). A second check judged r²SCAN+rVV10's mean errors by pass marks that we fixed beforehand. Its measurements are mostly of small molecules, and its desorptions mostly of weakly bound ones, near 200 K. The 55 free-energy barriers to desorption from metals were 22% off, mostly too high, which passes, but is no better than guessing one value for all (rev-vdW-DF2 was 30% off, mostly too low, and misses). Without Au and Ag r²SCAN+rVV10's error is 32%, which would miss. The 31 on bare oxides and graphite were 18% off, which passes (rev-vdW-DF2 was 29% off, and misses). The 20 prefactors of desorption were 1.5 decades off, mostly too high, which only just passes, but is no better than guessing one value for all. The 16 free-energy barriers to a first reaction on metals were 26% off, mostly too low, which misses (rev-vdW-DF2 was 26% off, mostly too low, and misses). The 14 free-energy barriers to a layer's decomposition on metals were 51% off, mostly too high, which misses, and is no better than guessing one value for all (rev-vdW-DF2 was 50% off, and misses). The worst was four times too high, in a perfect layer that left its fragments no free site, and 3 more layers gave no value. The 10 chances that a precursor reacts at a collision were 4.2 decades off, too high in 8, which misses, and is no better than guessing one value for all (rev-vdW-DF2 was 4.0 decades off, too high in 8, and misses). About half of those references are our estimates from the dose that saturates a face, whereas the calculation is for its best site. The 12 chances that H₂ or CH₄ reacts at a collision with a metal were 1.6 decades off, too high in 12, which passes (rev-vdW-DF2 was 1.0 decades off, too high in 10, and passes). The 43 full layers' densities were 27% off, which misses. On metals the outcome was right for 42 of 43 molecules that react on heating, and 18 of 27 that leave whole, which misses. Another 5 of its slowest cases hadn't ended. No rate was checked for a precursor of Mo, Ru or Hf, on a native oxide, or for any precursor on a layer. The InGaZnO₄ slab isn't in its lowest form. The values here count from the slab as it was prepared, unless they say otherwise.", "definitions": "Energies are electronic ones, in eV, with no zero-point term. A binding energy, a top and a reaction energy count from the surface and the molecule apart, and are negative where they lie lower. A reaction's top is its highest saddle, or what stands in for one, and its products may lie higher still. Its barrier is that top above the whole molecule's bound state, as it's given. No barrier was searched between that state and the gas or a path's start, so the desorption barrier is taken as the binding's size. A reaction's values are those of the site where its path was followed, and its product may lie lower at another. A table of the fastest reaction's rates takes each method's own fastest at each temperature. But on a layer each reaction's way in from the gas was followed too, and gives the top where it's the harder step. A layer's loss counts from the intact layer, with any co-reactant apart. It's that of one of the better-held molecules, so a weaker one may go sooner, and the last ones later. A method that has no value for it is given r²SCAN+rVV10's in the fates. Those and the uptakes are a freshly dosed layer's, before any co-reactant. A star marks what is bound to the surface, and ·H a molecule or ligand that has taken up a hydrogen.", "rates": {"about": "Rates are by transition-state theory, from each named method's energies on r²SCAN+rVV10's structures, with a value for each temperature. The spread is the range of the methods' logarithms. rev-vdW-DF2 and optB88-vdW are close kin, so their agreement shows little. Gases are ideal, with their translation, rigid rotation, symmetry number and spin. Calculated vibrations are r²SCAN+rVV10's harmonic ones, of the whole molecule and of the surface's light atoms that it engages. A small imaginary one counts as real, and any under 50 cm⁻¹ is raised to that. Vibrations from the clean face are r²SCAN+rVV10's harmonic ones for the same sort of state without the inhibitor, so they leave out any entropy that crowding takes. Estimated vibrations come from a rule of ours, which turns a gas's rigid motions into soft vibrations and is fitted to calculated ones, so their prefactors are only typical ones. On 919 calculated states, most of them outside that fit, it misses the free energy's thermal part by 12% on average (about 13-fold in a rate at 280 °C), and by far more with bulky ligands, so it's shifted to match a like calculated state where there is one. Every site is taken to cover 0.2 nm², to match the calculated one, to ignore its neighbours and to trap each molecule that strikes it while it's empty. Desorption follows from that by detailed balance. “At once” marks a constant over kT/h, about 10¹³ s⁻¹, where this theory fails and no spread is given. A reaction's rate is how fast an unreacted site is converted for good, if that were its only reaction. A product can fall back until its by-product leaves, or until a further step uses it up, which is assumed to take a second. Only the time that a site spends unreacted is counted, unless a reaction's note says otherwise, so a rate can exceed that step's. A layer's group that leaves as a molecule counts as lost only once it's in the gas. An H atom that splits off an arriving molecule on a metal is assumed not to return. The rate includes the wait for a molecule, so it can't exceed the collisions, and methods that all reach that limit may still differ on the barrier. Tunnelling, other conformers and a weakly bound molecule's free gliding are left out, so the spread isn't the whole error. These are single steps on an ideal face, and not rates of growth.", "celsius": [150, 250, 350], "pressures_Pa": {"precursor": 10, "inhibitor": 100}}, "surfaces": {"Cu(111)": {"is": "bare Cu(111)", "work_function_eV": {"r²SCAN+rVV10": 4.93}}, "InGaZnO₄": {"is": "amorphous InGaZnO₄ with 6.9 OH per nm²", "note": "This is one patch of 1.2 nm² of one glass, whose sites differ from each other and from other patches'.", "slab's_band_edges_from_the_vacuum_eV": {"r²SCAN+rVV10": {"highest_filled": -5.87, "lowest_empty": -3.96}, "HSE06-D3(BJ)": {"highest_filled": -6.7, "lowest_empty": -3.64}}}}, "precursor_on_the_clean_surfaces": {"Cu(111)": {"cell": "0.88 nm², 64 atoms before the gas, 4×4 k-points and 510 eV", "whole_molecule": {"held_by": "4 bonds between its Hf and the face's Cu and 3 bonds between its Cl and the face's Cu", "shortest_distances_Å": {"its Hf to the face's Cu": 2.51, "its Cl to the face's Cu": 2.43}, "its_most_stretched_bond": "Hf–Cl, by 8%", "bader_charge_of_the_bound_molecule_e": -0.3, "binding_energy_eV": {"r²SCAN+rVV10": -1.24, "rev-vdW-DF2": -0.72, "optB88-vdW": -0.78, "spread": "0.52 eV (42%)"}, "vibrations": "calculated", "desorption": {"log10_prefactor_per_second_at_250_C": 16.5, "log10_rate_constant_per_second": {"r²SCAN+rVV10": [3.0, 5.6, 7.4], "rev-vdW-DF2": [9.2, 10.6, 11.6], "optB88-vdW": [8.5, 10.1, 11.1], "spread": [6.2, 5.0, 4.2]}}}, "fastest_reaction_by_r²SCAN+rVV10_at_250_C": {"equation": "HfCl₄ → HfCl₃* + Cl*", "doubts": ["Some of these results are doubtful; see the notes after them."], "sort": "scission of its Hf–Cl bond", "lengths_at_its_top_Å": {"Hf–Cl, parting": 2.95}, "bader_charge_of_the_gas's_atoms_at_its_end_e": -0.21, "reaction_energy_eV": {"r²SCAN+rVV10": -1.19, "rev-vdW-DF2": -0.71, "optB88-vdW": -0.77, "spread": "0.48 eV (40%)"}, "vibrations": "calculated", "log10_prefactor_per_second_at_250_C": 12.8, "notes_on_the_results": {"doubts": ["By r²SCAN+rVV10 at 250 °C its product mostly falls back, so its rate rests on the assumed further step, and would be higher if that is quicker, as when its parts move apart on the metal or one of them desorbs."]}}}, "InGaZnO₄": {"cell": "1.16 nm², 105 atoms before the gas, 1×1 k-points and 540 eV", "doubts": ["Some of these results are doubtful; see the notes after them."], "whole_molecule": {"held_by": "2 bonds between its Hf and the face's O, 1 bond between its Cl and the face's Ga, 1 bond between its Cl and the face's Zn and 3 hydrogen bonds between its Cl and the face's H", "shortest_distances_Å": {"its Hf to the face's O": 1.91, "its Cl to the face's Ga": 2.29, "its Cl to the face's Zn": 2.53}, "its_most_stretched_bond": "Hf–Cl, by 23%", "bader_charge_of_the_bound_molecule_e": -0.15, "binding_energy_eV": {"r²SCAN+rVV10": -3.34, "rev-vdW-DF2": -2.81, "optB88-vdW": -3.08, "HSE06-D3(BJ)": -3.43, "ωB97M-V": -3.44, "spread": "0.63 eV (19%)"}, "vibrations": "calculated", "desorption": {"log10_prefactor_per_second_at_250_C": 18.7, "log10_rate_constant_per_second": {"r²SCAN+rVV10": [-19.9, -12.5, -7.5], "rev-vdW-DF2": [-13.7, -7.5, -3.3], "optB88-vdW": [-16.9, -10.1, -5.5], "HSE06-D3(BJ)": [-21.0, -13.4, -8.3], "ωB97M-V": [-21.1, -13.5, -8.3], "spread": [7.4, 6.0, 5.0]}}}, "fastest_reaction_by_r²SCAN+rVV10_at_250_C": {"equation": "O–H* + HfCl₄ → O–HfCl₃* + HCl", "doubts": ["Its top is the highest structure on the lowest way through all that DFT's search calculated, and may be no true saddle.", "Some of these results are doubtful; see the notes after them."], "sort": "exchange of its Cl with the face's O–H", "lengths_at_its_top_Å": {"O–H, parting": 1.26, "H–Cl, forming": 1.5, "Hf–O, forming": 1.89}, "reaction_energy_with_the_by_product_in_the_gas_eV": {"r²SCAN+rVV10": -1.7, "rev-vdW-DF2": -1.29, "optB88-vdW": -1.5, "HSE06-D3(BJ)": -1.79, "ωB97M-V": -1.83, "spread": "0.54 eV (32%)"}, "desorption_barrier_of_the_by_product_eV": {"r²SCAN+rVV10": 0.35, "rev-vdW-DF2": 0.32, "optB88-vdW": 0.37, "HSE06-D3(BJ)": 0.35, "ωB97M-V": 0.25, "spread": "0.12 eV (34%)"}, "vibrations": "calculated", "log10_prefactor_per_second_at_250_C": 12.9, "notes_on_the_results": {"doubts": ["An approximate top stands in for its transition state, so its rate is rough."]}}, "other_reactions": [{"equation": "HfCl₄ → HfCl₃* + Cl*", "doubts": ["Some of these results are doubtful; see the notes after them."], "r²SCAN+rVV10": {"reaction_energy_eV": -3.26}, "notes_on_the_results": {"doubts": ["Its top has no imaginary vibration among the atoms that were moved, so it's very flat, or needs more of the face to move.", "A path with a saddle 0.15 eV lower was passed over, for its poorer product or its other stages.", "Its reaction energy is that of a lower form of the product, to which no way was calculated."]}}], "notes_on_the_results": {"doubts": ["The face has rearranged under the bound molecule, in that 3 of its Zn–O and 1 of its O–H bonds parted. The binding includes that, and no barrier to it was searched for.", "The bound molecule has a bond far longer than in the gas (Hf–Cl, by 23%), so it's only loosely called whole."]}}}, "inhibitor_on_the_clean_surfaces": {"Cu(111)": {"cell": "0.88 nm², 64 atoms before the gas, 4×4 k-points and 510 eV", "whole_molecule": {"held_by": "no bond or hydrogen bond, going by distances", "shortest_distances_Å": {"its N to the face's Cu": 2.36}, "its_most_stretched_bond": "Si–N, by 4%", "bader_charge_of_the_bound_molecule_e": 0.0, "binding_energy_eV": {"r²SCAN+rVV10": -0.93, "rev-vdW-DF2": -0.66, "optB88-vdW": -0.81, "spread": "0.27 eV (29%)"}, "vibrations": "calculated", "desorption": {"log10_prefactor_per_second_at_250_C": 18.0, "log10_rate_constant_per_second": {"r²SCAN+rVV10": [7.8, 9.7, 11.0], "rev-vdW-DF2": [11.0, 12.4, "at once"], "optB88-vdW": [9.2, 10.9, 12.0], "spread": [3.2, 2.7, null]}}}, "fastest_reaction_by_r²SCAN+rVV10_at_250_C": {"equation": "SiMe₃(NMe₂) → C₅H₁₄NSi* + H*, by C–H scission", "doubts": ["Some of these results are doubtful; see the notes after them."], "sort": "scission of one of its C–H bonds", "lengths_at_its_top_Å": {"C–H, parting": 2.1}, "bader_charge_of_the_gas's_atoms_at_its_end_e": -0.26, "reaction_energy_eV": {"r²SCAN+rVV10": -0.37, "rev-vdW-DF2": -0.09, "optB88-vdW": -0.17, "spread": "0.28 eV (76%)"}, "vibrations": "calculated", "log10_prefactor_per_second_at_250_C": 13.2, "notes_on_the_results": {"doubts": ["By r²SCAN+rVV10 at 250 °C its H could return within a second, so its rate holds only if that H is carried off."]}}, "other_reactions": [{"equation": "SiMe₃(NMe₂) → SiMe₃* + NMe₂*", "r²SCAN+rVV10": {"reaction_energy_eV": -0.45}}]}, "InGaZnO₄": {"cell": "1.16 nm², 105 atoms before the gas, 1×1 k-points and 540 eV", "whole_molecule": {"held_by": "1 hydrogen bond between its N and the face's H", "shortest_distances_Å": {"its N to the face's H": 1.63}, "bader_charge_of_the_bound_molecule_e": 0.08, "binding_energy_eV": {"r²SCAN+rVV10": -1.02, "rev-vdW-DF2": -0.89, "optB88-vdW": -1.16, "HSE06-D3(BJ)": -1.07, "ωB97M-V": -1.0, "spread": "0.27 eV (26%)"}, "vibrations": "calculated", "desorption": {"log10_prefactor_per_second_at_250_C": 19.3, "log10_rate_constant_per_second": {"r²SCAN+rVV10": [8.2, 10.4, 11.8], "rev-vdW-DF2": [9.8, 11.7, 12.9], "optB88-vdW": [6.6, 9.0, 10.6], "HSE06-D3(BJ)": [7.6, 9.9, 11.4], "ωB97M-V": [8.4, 10.5, 11.9], "spread": [3.2, 2.7, 2.3]}}}, "fastest_reaction_by_r²SCAN+rVV10_at_250_C": {"equation": "O–H* + SiMe₃(NMe₂) → O–SiMe₃* + HNMe₂", "sort": "exchange of its NMe₂ with the face's O–H", "lengths_at_its_top_Å": {"O–H, parting": 2.31, "H–N, forming": 1.03, "Si–O, forming": 1.81}, "desorption_barrier_of_the_by_product_eV": {"r²SCAN+rVV10": 0.56, "rev-vdW-DF2": 0.48, "optB88-vdW": 0.63, "HSE06-D3(BJ)": 0.58, "spread": "0.15 eV (27%)"}, "vibrations": "calculated", "log10_prefactor_per_second_at_250_C": 12.6}, "other_reactions": [{"equation": "SiMe₃(NMe₂) → SiMe₃* + NMe₂*", "r²SCAN+rVV10": {"reaction_energy_eV": -1.54}, "notes_on_the_results": {"doubts": ["A path with a saddle 0.31 eV lower was passed over, for its poorer product or its other stages."]}}]}}, "inhibitor_layers": {"Cu(111)": {"form": "a layer of SiC₅H₁₄N from SiMe₃(NMe₂), held by C–Cu bonds (SiMe₃(NMe₂) → SiC₅H₁₄N* + ½ H₂)", "height_Å": 6.2, "bonds_to_the_face": {"C–Cu": {"for_each_molecule": 1.5, "mean_Å": 2.17}, "N–Cu": {"for_each_molecule": 0.2, "mean_Å": 2.19}}, "share_of_the_face_hidden_from_above": 0.98, "widest_opening_from_above_Å": 0.5, "widest_opening_with_one_missing_Å": 5.2, "energy_of_adding_the_first_eV": {"r²SCAN+rVV10": -0.1, "rev-vdW-DF2": 0.21, "optB88-vdW": 0.15, "spread": "0.31 eV (310%)"}, "notes_on_the_results": {"doubts": ["By r²SCAN+rVV10 this form wouldn't be taken up in 100 s at 100 Pa and then stay for a second, between 100 and 300 °C, so the layer may not form.", "At 200 °C, with the inhibitor at 100 Pa and what it gives off at 0.1 Pa, this layer's free energy is about 2.2 eV a cell above that of the clean face, by r²SCAN+rVV10 and a lone molecule's thermal terms. So it would fill only with more of the inhibitor, or less of that gas."]}}, "InGaZnO₄": {"form": "a layer of SiC₃H₉ from SiMe₃(NMe₂), held by Si–O bonds, in place of some of the face's H (SiMe₃(NMe₂) + H* → SiC₃H₉* + C₂H₇N)", "molecules_in_the_cell": 4, "molecules_per_nm2": 3.4, "height_Å": 3.4, "bonds_to_the_face": {"Si–O": {"for_each_molecule": 1.0, "mean_Å": 1.65}}, "share_of_the_face_hidden_from_above": 0.95, "widest_opening_from_above_Å": 0.9, "widest_opening_with_one_missing_Å": 3.8, "face's_protons_left_in_the_cell": {"O–H": 4}, "energy_of_adding_the_first_eV": {"r²SCAN+rVV10": -1.07, "rev-vdW-DF2": -0.93, "optB88-vdW": -1.11, "HSE06-D3(BJ)": -1.12, "ωB97M-V": -1.09, "spread": "0.19 eV (18%)"}, "loss_by_heat": {"equation": "C₃H₉OSi* + H* → C₃H₁₀OSi", "doubts": ["Some of these results are doubtful; see the notes after them."], "note": "In r²SCAN+rVV10 its top is crossed far faster than this, and the rate is set by the escape of what leaves.", "reaction_energy_with_the_by_product_adsorbed_eV": {"r²SCAN+rVV10": 1.4, "rev-vdW-DF2": 1.13, "optB88-vdW": 1.14, "HSE06-D3(BJ)": 1.39, "ωB97M-V": 1.39, "spread": "0.27 eV (19%)"}, "reaction_energy_with_the_by_product_in_the_gas_eV": {"r²SCAN+rVV10": 2.88, "rev-vdW-DF2": 2.42, "optB88-vdW": 2.71, "HSE06-D3(BJ)": 2.87, "ωB97M-V": 2.98, "spread": "0.56 eV (19%)"}, "vibrations": "calculated", "log10_rate_per_molecule_per_second": {"r²SCAN+rVV10": [-14.4, -8.1, -3.8], "rev-vdW-DF2": [-8.9, -3.6, -0.1], "optB88-vdW": [-12.4, -6.4, -2.4], "HSE06-D3(BJ)": [-14.2, -8.0, -3.7], "ωB97M-V": [-15.5, -9.0, -4.6], "spread": [6.6, 5.4, 4.5]}, "notes_on_the_results": {"doubts": ["Its saddle is very loose, or another motion's.", "The layer is crowded, in that its weakest molecule gains 0.4 eV less than a lone one in r²SCAN+rVV10. Any one molecule's loss can relieve that, so a fast loss may only thin the layer."]}}}}, "precursor_on_a_full_layer": {"Cu(111)": "It wasn't calculated, since this layer isn't shown to stay at any of these temperatures, by any of the methods.", "InGaZnO₄": {"cell": "1.16 nm², with 153 atoms in the slab and its layer, 1×1 k-points and a cutoff of 540 eV", "whole_molecule": {"held_by": "no bond or hydrogen bond, going by distances", "shortest_distances_Å": {"its Hf to an inhibitor's H": 2.85}, "height_of_its_Hf_above_the_undisturbed_layer's_highest_heavy_atom_Å": 3.0, "bader_charge_of_the_bound_molecule_e": -0.01, "binding_energy_eV": {"r²SCAN+rVV10": -0.38, "rev-vdW-DF2": -0.33, "optB88-vdW": -0.49, "HSE06-D3(BJ)": -0.48, "ωB97M-V": -0.43, "spread": "0.16 eV (42%)"}, "vibrations": "estimated", "desorption": {"log10_rate_constant_per_second": {"r²SCAN+rVV10": ["at once", "at once", "at once"], "rev-vdW-DF2": ["at once", "at once", "at once"], "optB88-vdW": [11.9, 12.8, "at once"], "HSE06-D3(BJ)": [12.1, 12.9, "at once"], "ωB97M-V": [12.7, "at once", "at once"]}}}, "other_reactions": [{"equation": "O–[C₃H₉Si]* + HfCl₄ → O–HfCl₃* + [C₃H₉Si]Cl, where the inhibitor's group is in square brackets"}]}}, "precursor_on_a_layer_with_one_molecule_missing": {"Cu(111)": "It wasn't calculated, since this layer isn't shown to stay at any of these temperatures, by any of the methods.", "InGaZnO₄": {"cell": "1.16 nm², with 141 atoms in the slab and its layer, 1×1 k-points and a cutoff of 540 eV", "whole_molecule": {"held_by": "no bond or hydrogen bond, going by distances", "shortest_distances_Å": {"its Hf to an inhibitor's C": 3.72}, "height_of_its_Hf_above_the_undisturbed_layer's_highest_heavy_atom_Å": 1.5, "bader_charge_of_the_bound_molecule_e": 0.0, "binding_energy_eV": {"r²SCAN+rVV10": -0.51, "rev-vdW-DF2": -0.43, "optB88-vdW": -0.65, "HSE06-D3(BJ)": -0.65, "ωB97M-V": -0.56, "spread": "0.22 eV (43%)"}, "vibrations": "estimated", "desorption": {"log10_prefactor_per_second_at_250_C": 16.5, "log10_rate_constant_per_second": {"r²SCAN+rVV10": [11.8, 12.7, "at once"], "rev-vdW-DF2": [12.7, "at once", "at once"], "optB88-vdW": [10.0, 11.3, 12.1], "HSE06-D3(BJ)": [10.0, 11.3, 12.1], "ωB97M-V": [11.1, 12.1, 12.8], "spread": [2.7, null, null]}}}, "other_reactions": [{"equation": "O–[C₃H₉Si]* + HfCl₄ → O–HfCl₃* + [C₃H₉Si]Cl, where the inhibitor's group is in square brackets", "doubts": ["Some of these results are doubtful; see the notes after them."], "r²SCAN+rVV10": {"reaction_energy_with_the_by_product_in_the_gas_eV": -0.61}, "notes_on_the_results": {"doubts": ["Other bonds changed too, or an inhibitor was pushed up, and the energies include that."]}}], "notes_on_the_results": {"doubts": ["The whole precursor binds more strongly once it has entered between the inhibitors, which is listed as a reaction."]}}}, "comparison": {"about": "These are calculated steps on ideal slabs, and no forecast of whether or where a film grows, even where the methods agree. A rule that we built on such steps called 22 of 50 published cases of selective deposition rightly (44%), where always saying “no selectivity” gets 25. What follows comes from the same states as the rates above. The precursor's uptake is how often an empty site gains it for at least a second. Where the bound molecule stays that long, every collision is assumed to count, less any that a calculated saddle before that state turns back. Otherwise it's the collisions times the chance of its likeliest reaction that leaves its central atom there. It has a range where a product can fall back or carry that atom off, or where the whole molecule, if it ignored its neighbours, would fill most sites but leaves within a second, as the further step that uses that state up takes a second or no time. Where r²SCAN+rVV10 has a by-product leave within that second, its calculated exit is the further step, and gives no range. By our own criterion the inhibitor stays where a lone molecule takes the layer's form within 100 s at 100 Pa, and then can't return to the gas within a second. A form that loses an H to a metal, or an acidic one to a bare metallic nitride's N or a metal's adsorbed O (whose hop to the metal is assumed), stays instead unless it's over 0.2 eV uphill in free energy, with that H adsorbed or gone as H₂ at 0.1 Pa, and always where we lack the H's energy. The layer is then taken to be complete, unless heat removes one of its molecules, or takes one over the top of a scission on a metal (other than a β hydrogen's), within a second, which may only thin it, and the precursor then has no rate. Nor has it where a form that wouldn't last crosses such a top, or loses one of two fragments other than H, sooner than it returns to the gas. Otherwise, where no form stays the surface is taken to be clean, though a few molecules may still break there, and where only another form does, whose layer wasn't calculated, the precursor has no rate. A layer is full by our own cut-off on what a further molecule gains, and a missing molecule's site is as it was before the inhibitor came. Further bonds, cross-links and reactions of a molecule's leftover ligands are left out, and only a few sorts of loss were searched. A form that has given off a by-product is assumed not to return, though on a hydroxylated oxide it might, by taking a neighbouring OH's proton.", "the_inhibitor's_fate": {"Cu(111)": {"r²SCAN+rVV10": ["doesn't stay", "doesn't stay", "doesn't stay"], "rev-vdW-DF2": ["doesn't stay", "doesn't stay", "doesn't stay"], "optB88-vdW": ["doesn't stay", "doesn't stay", "doesn't stay"]}, "InGaZnO₄": {"r²SCAN+rVV10": ["stays", "stays", "stays"], "rev-vdW-DF2": ["stays", "stays", "stays"], "optB88-vdW": ["stays", "stays", "stays"], "HSE06-D3(BJ)": ["stays", "stays", "stays"]}}, "log10_of_the_precursor's_uptake_on_Cu(111)_over_that_on_InGaZnO₄": {"without the inhibitor": {"r²SCAN+rVV10": ["-3.0 to 0.0", "-5.5 to 0.0", "-7.2 to 0.0"], "rev-vdW-DF2": ["-8.8 to 0.0", "-10.2 to 0.0", "-11.1 to -0.1"], "optB88-vdW": ["-8.1 to 0.0", "-9.6 to 0.0", "-10.6 to 0.0"], "spread": [5.8, 4.7, 3.9]}}, "at_250_C": {"the inhibitor": "By r²SCAN+rVV10, on Cu(111) the inhibitor doesn't stay, and on InGaZnO₄ it stays. On InGaZnO₄ no rate is given for the layer's loss by H₂O.", "without the inhibitor": "By r²SCAN+rVV10, on Cu(111) the precursor is taken up by reacting (HfCl₄ → HfCl₃* + Cl*), at about 10^-1 s⁻¹, or at about 10^4 s⁻¹ if that product, which can fall back, is used up at once. On InGaZnO₄ the precursor binds by 3.3 eV and stays, and is assumed to be taken up at every collision, which is an upper limit, as any barrier on its way in is left out. On InGaZnO₄ its bound state already has a bond far longer than in the gas, and so is partly reacted. On InGaZnO₄ the face has to rearrange to reach its bound state. Its calculated uptake is left undecided between the two by all 3 methods."}}, "run_times": {"about": "Measured hours of all the calculations that this pair draws on, most of which other records share. A card is a GPU.", "programs": ["dft", "dft", "PET-MAD-S 1.6.0", "simple-dftd3 1.7"], "r²SCAN+rVV10": {"core_hours": 722.17}, "rev-vdW-DF2": {"core_hours": 75.73}, "optB88-vdW": {"core_hours": 64.34}, "HSE06-D3(BJ)": {"core_hours": 119.84, "card_hours": 0.01}, "ωB97M-V": {"core_hours": 245.56, "card_hours": 0.01}, "searches, and other runs": {"core_hours": 352.79, "card_hours": 0.26}}}